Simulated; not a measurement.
{"material": "amorphous SiO₂/largely crystalline HfO₂ with an oxide layer of 75% Ce and 25% Al", "family": "dipole layers between amorphous silica and largely crystalline hafnia", "design": {"dopant": "Al", "codopant": "Ce", "share": 75}, "added_cations_1e14_per_cm2": {"Al": 1.81, "Ce": 5.44}, "method": "Learned potentials made this structure. NEP89 quenched the two films, and PET-MAD relaxed them, and then, with every mass set to 25 u, melted the middle of the stack at 5000 K, held it at 3200 K for 4.5 ps, cooled it to 1400 K in 9 ps and then to 100 K, and relaxed it. r²SCAN at 500 eV (PAW, Γ point, dipole correction) then relaxed it for up to 12 steps, towards 0.12 eV/Å. Atoms tagged 0 stayed where the potentials put them, and those tagged 2 moved as one body. The undoped stacks' and crystalline oxides' values were calculated beforehand in the DFT code, with the same PAW files. A threshold shift is the vacuum step of a blank, which is the same stack with a layer of HfO₂, less this stack's.", "check_against_measurements": "This method missed its check: for six elements, differences between mean shifts were 0.32 V off, where 0.25 was allowed and predicting no change gives 0.44. That supports a large change's direction, and not its size. The other quantities are unchecked. Measured with Al alone, in other stacks: +40 mV for each 10¹⁴/cm² (Suarez-Segovia et al., IEEE Electron Device Letters), and +0.12 V for 0.56 nm of its oxide (Zheng et al., IEEE Transactions on Electron Devices, 2022). No measured shift was compared for Ce.", "limits": "There is no silicon channel, gate metal or fixed charge, and the layer was put at the interface by hand. The potentials have no explicit long-range electrostatics. PET-MAD's energies favour large dipoles more than r²SCAN's do, so it probably exaggerates differences between layers. The slab's free faces can set its gap. The melt's height is fixed by an assumed volume for each oxide, which the added thickness mostly repeats.", "note": "This is one small glass. Its step scatters from glass to glass by 0.6 to 1.2 V, depending on the layer, so only the mean of many is a prediction. A state's shares are as the DFT code divides it among the atoms, and another division would give other shares.", "zero_of_the_shifts": "The blank only adds HfO₂ to HfO₂, which should shift nothing, yet its vacuum step lies 0.26 ± 0.05 V from that of the stack with no layer, for an unknown cause. So the zero of these shifts is unsure by about that much, and those from the blank were mostly more negative than the measured ones.", "threshold_shift_of_all_cells_V": {"mean": -0.369, "standard_error": 0.062, "cells": 121, "mean_from_the_stack_with_no_layer": -0.102}, "r2SCAN": {"vacuum_step_hafnia_less_silica_eV": -0.829, "slab_gap_eV": 1.05, "highest_filled_state_shares": {"O": 0.96, "Si": 0.0, "Hf": 0.04, "Ce": 0.0, "Al": 0.0}, "lowest_empty_state_shares": {"O": 0.04, "Si": 0.0, "Hf": 0.0, "Ce": 0.96, "Al": 0.0}, "threshold_shift_V": -0.867, "largest_force_left_eV_per_angstrom": 0.115, "dopants": {"Al": {"effective_coordination_number": 4.15, "oxygen_bond_angstrom": 1.818, "share_of_its_oxygens_on_Si": 0.89, "share_of_its_oxygens_on_Hf": 0.33}, "Ce": {"effective_coordination_number": 4.67, "oxygen_bond_angstrom": 2.238, "share_of_its_oxygens_on_Si": 0.46, "share_of_its_oxygens_on_Hf": 0.68}}, "Si_O_Si_bridges": 36, "oxygens_on_one_Si": 24, "O_O_bonds": 0}, "structure_from_the_learned_potentials": {"cell_angstrom": [10.5, 10.5, 29.0], "elements": "O O O O O Si Si O O O O O O O Si O O Si O O O Si Si Si Si O O Si O O O Si O Si O O O O O O O Si O O O Si O Si O O Si Si O O Si O Si O O Si Si O O O Si O Si O O Si O Si O O O O Hf Hf O Hf Hf O O O O O O O O Hf O O Hf Hf O Hf O Hf Hf O O O Hf O Hf Hf O Hf O Hf O O O O Hf O Hf Hf O Hf O Hf O Hf O O O O O O O O O O O O O O O Hf Hf Hf O O O O O O O O O O O O Ce O O Ce Al Ce O Al Ce O O Ce Ce", "tags": "00010000110000011110000101110100111110010010011010111110110100111001111021121221221111122221212221111121122211212212122211121112221211222121211211111111111111111111111", "positions_angstrom": [[8.595, 2.858, 5.051], [7.49, 2.323, 7.361], [4.572, 2.184, 7.646], [3.578, 5.277, 9.698], [8.938, 7.068, 8.302], [7.246, 3.088, 5.952], [4.482, 1.883, 6.056], [7.182, 4.684, 6.235], [6.672, 2.127, 12.618], [5.024, 0.143, 9.138], [0.291, 10.341, 7.716], [3.583, 8.041, 5.599], [9.866, 8.601, 6.009], [5.073, 6.066, 6.163], [10.054, 2.414, 5.653], [9.725, 2.582, 15.711], [1.832, 5.989, 13.3], [4.874, 1.742, 9.181], [4.941, 3.722, 11.728], [5.875, 2.416, 5.372], [7.478, 7.368, 6.201], [3.532, 6.531, 6.203], [8.811, 2.454, 8.283], [5.783, 8.884, 13.324], [6.568, 6.095, 6.738], [8.893, 3.816, 9.137], [3.608, 2.163, 10.143], [3.361, 4.194, 15.524], [2.935, 6.519, 7.724], [0.925, 6.142, 9.2], [10.207, 0.818, 5.315], [3.209, 9.513, 6.187], [4.768, 9.828, 12.472], [3.219, 9.461, 12.036], [3.572, 1.841, 12.886], [1.99, 3.723, 14.82], [9.035, 1.136, 9.264], [2.65, 5.409, 5.39], [6.499, 6.269, 8.359], [6.2, 2.416, 9.904], [4.184, 0.282, 5.811], [2.167, 3.931, 5.93], [10.25, 3.888, 11.464], [8.343, 9.506, 7.828], [10.048, 2.59, 7.263], [10.08, 7.124, 9.441], [2.946, 9.872, 10.486], [9.527, 10.202, 8.725], [9.281, 6.165, 10.593], [0.786, 3.398, 5.227], [6.436, 3.111, 11.375], [3.532, 2.834, 11.615], [10.082, 8.809, 9.702], [4.607, 8.065, 9.509], [8.266, 9.678, 14.735], [2.064, 4.099, 7.565], [3.917, 9.444, 9.22], [6.669, 9.976, 14.274], [1.741, 9.798, 5.591], [9.086, 4.473, 10.585], [8.673, 8.107, 7.033], [3.147, 9.31, 7.789], [0.637, 8.822, 15.566], [9.591, 5.388, 13.73], [3.941, 0.111, 16.613], [3.262, 2.797, 5.526], [2.335, 5.307, 8.636], [6.909, 8.244, 12.37], [7.601, 4.264, 11.296], [10.335, 1.452, 14.723], [2.421, 3.958, 11.87], [0.245, 10.005, 6.125], [3.88, 2.735, 23.882], [5.404, 10.478, 17.315], [4.821, 5.024, 18.137], [1.439, 2.734, 23.943], [9.33, 0.778, 19.619], [2.588, 4.484, 23.517], [9.088, 7.983, 21.928], [6.98, 8.924, 17.638], [10.5, 6.233, 22.418], [9.129, 9.739, 23.879], [5.191, 6.243, 20.326], [2.612, 6.542, 19.796], [7.672, 4.691, 19.53], [6.911, 2.188, 15.696], [2.437, 8.997, 18.985], [9.128, 2.738, 23.881], [6.687, 2.736, 23.936], [2.587, 0.984, 23.516], [6.368, 0.986, 22.118], [1.954, 3.773, 19.241], [7.834, 4.485, 23.51], [3.677, 4.684, 19.71], [1.438, 9.732, 23.941], [0.001, 2.735, 22.412], [9.091, 0.992, 21.925], [0.893, 7.902, 19.772], [6.506, 5.959, 18.642], [5.055, 9.779, 20.282], [7.113, 4.996, 16.712], [9.865, 4.169, 17.789], [2.587, 7.982, 23.518], [10.134, 2.596, 20.255], [0.76, 4.264, 13.196], [5.25, 6.236, 22.408], [6.364, 4.486, 22.119], [7.835, 7.985, 23.51], [4.89, 7.725, 14.081], [8.141, 3.217, 16.898], [3.84, 0.986, 21.931], [8.806, 8.217, 14.235], [6.688, 6.236, 23.934], [3.881, 9.738, 23.888], [9.561, 4.464, 19.764], [3.839, 7.99, 21.931], [4.073, 8.04, 19.762], [7.837, 0.986, 23.508], [1.116, 0.985, 22.127], [0.003, 9.733, 22.412], [8.403, 9.616, 16.354], [1.331, 9.813, 17.241], [4.737, 3.704, 14.764], [5.25, 2.735, 22.409], [6.511, 5.548, 13.751], [7.91, 2.102, 18.534], [4.99, 2.886, 20.175], [1.114, 4.486, 22.131], [1.44, 6.233, 23.949], [3.883, 6.236, 23.885], [0.169, 8.23, 17.981], [6.688, 9.736, 23.936], [10.423, 6.197, 20.269], [3.211, 3.493, 16.959], [9.085, 4.492, 21.926], [3.836, 4.49, 21.928], [9.129, 6.235, 23.89], [7.626, 10.177, 19.204], [1.116, 7.98, 22.13], [5.614, 1.945, 14.311], [5.249, 9.737, 22.413], [5.742, 6.064, 15.437], [1.198, 0.877, 15.52], [6.366, 7.987, 22.119], [0.125, 0.779, 18.069], [9.216, 0.396, 14.236], [2.992, 7.865, 12.15], [0.696, 2.048, 13.46], [10.455, 9.679, 20.309], [5.567, 6.219, 11.13], [2.869, 0.828, 17.615], [5.388, 7.807, 18.304], [3.152, 9.208, 16.279], [0.814, 6.327, 15.842], [9.59, 7.193, 16.267], [3.982, 0.922, 15.172], [8.043, 7.326, 18.236], [1.306, 2.796, 17.516], [2.352, 1.121, 14.022], [2.202, 7.664, 14.665], [2.256, 10.025, 13.226], [5.132, 6.443, 9.432], [3.915, 5.897, 12.204], [3.663, 5.821, 15.504], [6.709, 7.622, 16.023], [5.8, 1.128, 19.404], [8.093, 6.538, 12.768]]}, "structure_after_r2SCAN": {"cell_angstrom": [10.5, 10.5, 29.0], "elements": "O O O O O Si Si O O O O O O O Si O O Si O O O Si Si Si Si O O Si O O O Si O Si O O O O O O O Si O O O Si O Si O O Si Si O O Si O Si O O Si Si O O O Si O Si O O Si O Si O O O O Hf Hf O Hf Hf O O O O O O O O Hf O O Hf Hf O Hf O Hf Hf O O O Hf O Hf Hf O Hf O Hf O O O O Hf O Hf Hf O Hf O Hf O Hf O O O O O O O O O O O O O O O Hf Hf Hf O O O O O O O O O O O O Ce O O Ce Al Ce O Al Ce O O Ce Ce", "tags": "00010000110000011110000101110100111110010010011010111110110100111001111021121221221111122221212221111121122211212212122211121112221211222121211211111111111111111111111", "positions_angstrom": [[8.595, 2.858, 5.051], [7.49, 2.323, 7.361], [4.572, 2.184, 7.646], [3.572, 5.26, 9.697], [8.938, 7.068, 8.302], [7.246, 3.088, 5.952], [4.482, 1.883, 6.056], [7.182, 4.684, 6.235], [6.609, 1.999, 12.597], [5.006, 0.111, 9.153], [0.291, 10.341, 7.716], [3.583, 8.041, 5.599], [9.866, 8.601, 6.009], [5.073, 6.066, 6.163], [10.054, 2.414, 5.653], [9.578, 2.426, 15.647], [1.744, 5.863, 13.265], [4.851, 1.708, 9.17], [4.893, 3.618, 11.751], [5.875, 2.416, 5.372], [7.478, 7.368, 6.201], [3.532, 6.531, 6.203], [8.811, 2.454, 8.283], [5.659, 8.748, 13.328], [6.568, 6.095, 6.738], [8.837, 3.832, 9.108], [3.57, 2.122, 10.109], [3.266, 3.995, 15.46], [2.935, 6.519, 7.724], [0.921, 6.138, 9.209], [10.207, 0.818, 5.315], [3.209, 9.513, 6.187], [4.647, 9.721, 12.51], [3.113, 9.342, 12.015], [3.453, 1.706, 12.832], [1.887, 3.535, 14.755], [9.042, 1.139, 9.262], [2.65, 5.409, 5.39], [6.499, 6.269, 8.359], [6.172, 2.382, 9.895], [4.184, 0.282, 5.811], [2.167, 3.931, 5.93], [10.227, 3.828, 11.4], [8.343, 9.506, 7.828], [10.048, 2.59, 7.263], [10.066, 7.112, 9.448], [2.9, 9.8, 10.472], [9.527, 10.202, 8.725], [9.244, 6.132, 10.59], [0.786, 3.398, 5.227], [6.396, 3.025, 11.386], [3.475, 2.743, 11.599], [10.077, 8.797, 9.706], [4.607, 8.031, 9.518], [8.146, 9.523, 14.729], [2.064, 4.099, 7.565], [3.907, 9.407, 9.224], [6.537, 9.831, 14.292], [1.741, 9.798, 5.591], [9.042, 4.44, 10.568], [8.673, 8.107, 7.033], [3.147, 9.31, 7.789], [0.509, 8.625, 15.535], [9.496, 5.273, 13.694], [3.781, -0.041, 16.564], [3.262, 2.797, 5.526], [2.335, 5.307, 8.636], [6.796, 8.148, 12.366], [7.583, 4.171, 11.324], [10.192, 1.302, 14.654], [2.378, 3.876, 11.859], [0.245, 10.005, 6.125], [3.641, 2.602, 23.81], [5.249, 10.34, 17.26], [4.616, 4.938, 18.05], [1.199, 2.601, 23.87], [9.161, 0.641, 19.564], [2.349, 4.351, 23.445], [8.849, 7.85, 21.856], [6.841, 8.775, 17.608], [10.26, 6.1, 22.346], [8.89, 9.606, 23.806], [4.995, 6.104, 20.25], [2.429, 6.407, 19.716], [7.467, 4.534, 19.464], [6.769, 2.013, 15.639], [2.25, 8.867, 18.946], [8.889, 2.605, 23.809], [6.448, 2.603, 23.863], [2.348, 0.85, 23.444], [6.129, 0.853, 22.045], [1.745, 3.684, 19.13], [7.595, 4.352, 23.437], [3.474, 4.562, 19.632], [1.199, 9.599, 23.869], [-0.238, 2.602, 22.34], [8.851, 0.859, 21.852], [0.712, 7.757, 19.74], [6.323, 5.819, 18.59], [4.853, 9.656, 20.197], [6.952, 4.828, 16.662], [9.674, 4.032, 17.723], [2.348, 7.849, 23.446], [9.933, 2.458, 20.175], [0.66, 4.158, 13.167], [5.01, 6.103, 22.336], [6.124, 4.353, 22.046], [7.595, 7.852, 23.438], [4.76, 7.586, 14.068], [7.981, 3.062, 16.836], [3.601, 0.853, 21.858], [8.677, 8.058, 14.239], [6.448, 6.103, 23.862], [3.642, 9.605, 23.816], [9.358, 4.326, 19.704], [3.6, 7.857, 21.859], [3.891, 7.908, 19.698], [7.598, 0.853, 23.436], [0.877, 0.852, 22.054], [-0.236, 9.6, 22.339], [8.281, 9.479, 16.346], [1.16, 9.663, 17.209], [4.631, 3.494, 14.711], [5.011, 2.602, 22.337], [6.4, 5.417, 13.726], [7.702, 1.955, 18.461], [4.769, 2.742, 20.083], [0.875, 4.353, 22.059], [1.201, 6.1, 23.877], [3.644, 6.103, 23.813], [-0.002, 8.082, 17.939], [6.449, 9.603, 23.864], [10.221, 6.061, 20.186], [3.096, 3.289, 16.893], [8.846, 4.358, 21.854], [3.597, 4.357, 21.856], [8.89, 6.102, 23.818], [7.435, 10.045, 19.167], [0.877, 7.847, 22.057], [5.5, 1.72, 14.251], [5.01, 9.604, 22.34], [5.616, 5.905, 15.406], [1.04, 0.706, 15.448], [6.126, 7.854, 22.047], [-0.036, 0.648, 18.012], [9.08, 0.23, 14.174], [2.906, 7.741, 12.102], [0.551, 1.91, 13.396], [10.256, 9.548, 20.236], [5.568, 6.105, 11.118], [2.7, 0.675, 17.553], [5.235, 7.689, 18.253], [3.009, 9.042, 16.253], [0.715, 6.132, 15.845], [9.458, 6.989, 16.264], [3.826, 0.748, 15.113], [7.896, 7.165, 18.186], [1.146, 2.653, 17.431], [2.215, 0.992, 13.961], [2.089, 7.504, 14.658], [2.116, 9.893, 13.174], [5.135, 6.414, 9.436], [3.875, 5.796, 12.165], [3.54, 5.628, 15.409], [6.604, 7.451, 15.985], [5.63, 0.995, 19.341], [7.962, 6.43, 12.728]]}, "run_times": ["melt and quench of 2 cells with the learned potential PET-MAD, 64 runs (167 atoms): 2,063 to 5,557 s each on 4 vCPUs (AMD EPYC, Intel Xeon).", "r²SCAN relaxation, 128 runs (167 atoms): 404 to 10,695 s each on 16 vCPUs (AMD EPYC, Intel Xeon).", "HSE06 single point, 3 runs (167 atoms): 471 to 1,102 s each on 16 vCPUs (AMD EPYC, Intel Xeon)."]}